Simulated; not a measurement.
{"property": "capture of carriers at a defect's level", "host": "α-Al₂O₃", "formula": "Al2O3", "space_group": "R-3c", "defect": "a vacancy of O", "symbol": "v_O", "level": "(+1/0)", "series": ["Capture at the levels of v_O in α-Al₂O₃", "Capture at the (+1/0) level of v_O in α-Al₂O₃, alone and with a neighbouring defect", "Capture at the (+1/0) level of defects on a site of O in α-Al₂O₃", "Capture at the (+1/0) level of a vacancy on an anion's site, in several hosts"], "method": "Every value is calculated by DFT, and not measured, in our plane-wave PAW DFT code. Each is under its method's name: the screened hybrid HSE06; DD-r²SCAN, which is r²SCAN with a share of 1/ε∞ = 0.322 of unscreened exact exchange; the middle-range hybrid HISS; or plain r²SCAN, whose gap is too narrow. The cell has 190 sites, on r²SCAN's lattice, with one mean-value k-point and smooth cutoffs centred on 510 eV (HSE06 and HISS) and 540 eV (DD-r²SCAN and r²SCAN). Each charge's start came from a search of many sites, shapes and spins in r²SCAN and HSE06, on an earlier build. HSE06 relaxed those starts. To find two states that a downhill path joins, one charge's structure is then given the other charge and relaxed. Each method relaxed both states at those spins, and followed each along the line through the minima, with closed shells kept unpolarised. Lower electronic states were searched for at both minima's structures, and not at the other points. The points take a looser SCF tolerance than the default, which moved a test's energy by under 0.2 meV. Where the carrier leaves its orbital on the defect, the difference of the two curves is extended as a straight line. Levels have Kumagai and Oba's correction (Phys. Rev. B 89, 195205), and count from that method's own band edges. The ions beyond the cell are added, as a second vibration that a point charge displaces, to the relaxation energies, Huang–Rhys factors, light, barriers and cross-sections. Cross-sections follow Alkauskas, Yan and Van de Walle (Phys. Rev. B 90, 075202), on each method's anharmonic curves. All take HSE06's electron–phonon coupling with the bands within 26 meV of the edge, uncorrected for the cell's charge, and a point charge's Sommerfeld factor at HSE06's harmonic mean mass. That analysis is by our own code. There is no spin–orbit coupling, dispersion term, vibrational entropy or narrowing of the gap by vibrations.", "lab_check": {"result": "This kind missed most of the marks that were set before it was compared with measurements. Only its levels passed. The figures are HSE06's, mostly for Si, Ge and GaN, and no gate oxide or silicon nitride was checked.", "levels": "Passed in HSE06 and DD-r²SCAN, and missed in the other two. 55 of 57 were found, and missed by 0.13 eV on average (10% of the gap), and by up to 0.67. DD-r²SCAN's missed by 0.13, HISS's by 0.18 and r²SCAN's by 0.28. Differences within a host missed by 0.14 eV, which is 90% of their mean size, though those over 0.2 eV had the right sign in 93% of pairs. The only three in oxides (Ga₂O₃ and ZnO) were all about 0.4 eV too shallow (34 to 71% of their depth). HSE06's gaps of GaN and AlN are 8% too narrow, and the other hybrids' 5 to 16% too wide. Oxides' gaps may be further off.", "relaxation_energies": "Missed. 20 were too large by 0.17 eV on average (53% of the measured mean), as an offset and not a factor, and the other hybrids' were larger still. In GaN about 0.07 eV of that comes from how the measured ones are defined. Changes within a host were good to 28%, and those over 0.1 eV had the right sign in 96% of pairs. Ten phonon energies were 37% too low, largely as they leave out the ions beyond the cell.", "light": "Missed. All 16 energies were too low, by 0.45 eV on average (17%; DD-r²SCAN's missed by 12% and HISS's by 11%) and by up to 1.3 in ZnO, though changes over 0.2 eV within a host all had the right sign. Ten widths in GaN were within 11% on average, but their order was unreliable.", "cross_sections": "Missed badly. 30 of 44 got a value. The 16 that release under three times their relaxation energy were off by a median factor of 10, and by up to 10⁵. The other 14 were off by a median factor of about 6,000, and by up to 10¹⁰ or more, nearly all too low, as were all 7 at attractive centres.", "barriers": "Missed. The cross-sections' own had a value for only 11, which missed by 0.02 eV on average, or as much as their size. Of the 16 classical barriers on the curves, 8 were under 0.1 eV, and the rest were 0.12 to 2.3 eV. So a high barrier or a small cross-section here doesn't show that the real capture is slow."}, "known_error": "A random sample, of 69 levels of 25 defects, was repeated in HSE06 in a cell about twice as large, at one k-point. In gaps over 2 eV the levels moved by 0.3% of the gap on average, the relaxation energies by 1.5% of their mean and the barriers by 5% of theirs. In narrower gaps those were 1.3%, 7% and 27%, the last mostly in a few cases. Cross-sections typically moved under twofold, but at worst by over 10⁵ (in Ge). By the later, fuller set of those repeats, about one in nine distances between the minima, and one in seven Huang–Rhys factors, moved by 10% or more. Searching 26 crossings in all coordinates changed their barriers by about 20% of their mean, and lowered 5 by over 0.1 eV. In a small cell, VASP's HSE06 repeated 172 sums of the two relaxation energies to 0.3% of their mean in the wider gaps, and to 0.5% in the narrower. In one more it ended in another electronic state, and was 55% higher. A barrier that rests on an extended curve is rough. Searching 61 defects again, with three times the random moves, found a lower state at 7 of their 183 stable charges (4%).", "definitions": "Q is the mass-weighted distance along the straight line from the higher charge's minimum (x = 0) to the lower's (x = 1). A charge's relaxation energy is its energy at the other's structure above its own minimum. Its phonon energy is from the cell's curvature along Q about that minimum, and its Huang–Rhys factor counts the phonons in its relaxation. A barrier on the curves is the least classical energy at which the two states meet, with the carrier at its band's edge. Tunnelling or a crossing off the line can make a real activation energy far lower, and a repulsive centre's field adds to it. Marcus's is (released − λ)²/4λ, for the mean relaxation energy λ, where the two are within twofold. A capture is inverted if it releases more than the final charge's relaxation energy. Light's energies are vertical ones, between the level and that band's edge. They're given where they lie in the gap and both charges keep the carrier on the defect, and don't show that it glows. A width is at half height, for a Gaussian. It takes one vibration along the line for all those in the cell, and so is narrower than they would give wherever soft and stiff ones both take part. A cross-section is for direct capture by many phonons alone, into one final structure, and is the coefficient over √(3kT/m), with the density-of-states mass. It leaves out capture through excited or hydrogen-like states, other vibrations, Auger capture and light, so a real one can be far larger. The carrier is taken to be in its band, though many oxides trap holes by themselves. A host's atom between the sites, with an empty site beside it, has sometimes just swung aside by about 1 Å, with its bonds whole. A small v is a vacancy.", "band_gap_eV": {"HSE06": 8.11, "DD-r²SCAN": 10.15, "HISS": 9.45, "r²SCAN": 7.15}, "level_above_valence_band_eV": {"HSE06": 4.06, "DD-r²SCAN": 5.29, "HISS": 4.83, "r²SCAN": 3.32}, "distance_between_the_minima_u½Å": {"HSE06": 1.91, "DD-r²SCAN": 1.89, "HISS": 1.93, "r²SCAN": 1.87}, "longest_move_of_an_atom_Å": {"HSE06": 0.22, "DD-r²SCAN": 0.21, "HISS": 0.22, "r²SCAN": 0.21}, "part_of_each_relaxation_energy_from_ions_beyond_the_cell_eV": 0.39, "states": [{"charge": 1, "net_spin_μB": 1, "structure_in_HSE06": "A 4-fold site of O is empty.", "relaxation_energy_eV": {"HSE06": 1.69, "DD-r²SCAN": 1.75, "HISS": 1.79, "r²SCAN": 1.64}, "phonon_energy_meV": {"HSE06": 55, "DD-r²SCAN": 57, "HISS": 57, "r²SCAN": 55}, "Huang_Rhys_factor": {"HSE06": 27.0, "DD-r²SCAN": 27.0, "HISS": 28.0, "r²SCAN": 26.0}}, {"charge": 0, "net_spin_μB": 0, "structure_in_HSE06": "A 4-fold site of O is empty.", "relaxation_energy_eV": {"HSE06": 1.62, "DD-r²SCAN": 1.67, "HISS": 1.7, "r²SCAN": 1.58}, "phonon_energy_meV": {"HSE06": 54, "DD-r²SCAN": 56, "HISS": 55, "r²SCAN": 54}, "Huang_Rhys_factor": {"HSE06": 26.0, "DD-r²SCAN": 27.0, "HISS": 27.0, "r²SCAN": 26.0}}], "electron_capture": {"reaction": "v_O(+1) + e⁻ → v_O(0)", "centre": "attractive", "energy_released_eV": {"HSE06": 4.05, "DD-r²SCAN": 4.85, "HISS": 4.62, "r²SCAN": 3.83}, "Marcus's_barrier_eV": {"HSE06": 0.87, "DD-r²SCAN": 1.45, "HISS": 1.18, "r²SCAN": 0.76}, "emitted_light_eV": {"HSE06": 2.43, "DD-r²SCAN": 3.19, "HISS": 2.92, "r²SCAN": 2.24}, "its_width_at_0_K_eV": {"HSE06": 0.76, "DD-r²SCAN": 0.77, "HISS": 0.78, "r²SCAN": 0.75}, "absorbed_light_that_frees_the_carrier_eV": {"HSE06": 5.74, "DD-r²SCAN": 6.6, "HISS": 6.41, "r²SCAN": 5.47}, "doubts_on_the_cross_section": "An attractive centre often captures much faster through its hydrogen-like states.", "direct_multiphonon_cross_section_at_300_K_cm²": {"HSE06": 1.5e-20, "DD-r²SCAN": "under 1e-24", "HISS": 5e-23, "r²SCAN": 1.3e-19}, "in_HSE06": {"coupling_eV_per_u½Å": 0.14, "coupling_taken_at": "v_O(0)", "Sommerfeld_factor_at_300_K": 10.0, "coefficient_at_300_K_cm³_per_s": 2.9e-13, "cross_section_cm²": {"150 K": 8.6e-21, "450 K": 6.4e-20}, "its_activation_energy_near_300_K_eV": 0.06}}, "hole_capture": {"reaction": "v_O(0) + h⁺ → v_O(+1)", "centre": "neutral", "energy_released_eV": {"HSE06": 4.06, "DD-r²SCAN": 5.29, "HISS": 4.83, "r²SCAN": 3.32}, "Marcus's_barrier_eV": {"HSE06": 0.87, "DD-r²SCAN": 1.88, "HISS": 1.36, "r²SCAN": 0.46}, "emitted_light_eV": {"HSE06": 2.37, "DD-r²SCAN": 3.55, "HISS": 3.03, "r²SCAN": 1.68}, "its_width_at_0_K_eV": {"HSE06": 0.79, "DD-r²SCAN": 0.81, "HISS": 0.82, "r²SCAN": 0.78}, "absorbed_light_that_frees_the_carrier_eV": {"HSE06": 5.68, "DD-r²SCAN": 6.96, "HISS": 6.53, "r²SCAN": 4.91}, "doubts_on_the_cross_section": "The coupling along the line is very weak, as it is where symmetry forbids it, so other vibrations, or a band just past the edge, may carry the capture.", "direct_multiphonon_cross_section_at_300_K_cm²": {"HSE06": "under 1e-24", "DD-r²SCAN": "under 1e-24", "HISS": "under 1e-24", "r²SCAN": 1.7e-22}, "in_HSE06": {"coupling_eV_per_u½Å": 0.0003, "coupling_taken_at": "v_O(+1)", "Sommerfeld_factor_at_300_K": 1.0}}, "agreement_between_methods": {"the_level_lies": {"in the gap's upper half": "HSE06, DD-r²SCAN and HISS", "in the gap's lower half": "r²SCAN"}, "the_lower_barrier_on_the_curves_is": {"the hole's": "HSE06, HISS and r²SCAN", "neither, within 0.05 eV or both too high": "DD-r²SCAN"}, "the_electron's_capture_is": {"inverted": "HSE06, DD-r²SCAN, HISS and r²SCAN"}, "the_hole's_capture_is": {"inverted": "HSE06, DD-r²SCAN, HISS and r²SCAN"}, "range_of_λ_among_the_hybrids_as_percent_of_its_mean": 5}, "atoms_in_HSE06": {"orbital_that_takes_the_carrier": "By Löwdin's projections at x = 0.5 and one k-point, which can make like atoms differ, it has 21% on Al2 (mostly p), 21% on Al1 (mostly p), 11% on Al4 (mostly p) and 11% on Al3 (mostly p), and 1% on the half of the atoms that is furthest from the defect.", "bonds_and_near_distances_that_change_most_Å_from_+1_to_0": ["Al2–Al1 3.429 → 3.045", "Al4–Al1 3.710 → 3.429", "Al2–Al3 3.709 → 3.431", "Al2–O3 1.876 → 2.054", "O2–Al1 1.876 → 2.054", "O5–Al4 1.794 → 1.845", "Al3–O4 1.794 → 1.845", "Al5–O3 1.992 → 1.946", "O1–Al1 1.931 → 1.976"], "shortest_distances_between_a_vacancy's_neighbours_Å": ["Al–Al 2.78 → 2.67 (2.65 in the perfect crystal)", "Al–Al 2.94 → 2.75 (2.79 in the perfect crystal)", "Al–Al 2.94 → 2.75 (2.79 in the perfect crystal)", "Al–Al 3.43 → 3.05 (3.22 in the perfect crystal)", "Al–Al 3.71 → 3.43 (3.50 in the perfect crystal)", "Al–Al 3.71 → 3.43 (3.50 in the perfect crystal)"], "columns": "atom | place at x = 0, in Å from the defect's middle | move to x = 1, in Å | moments at x = 0 and 1, in μB", "nearest_atoms": ["Al1 | -0.98 1.45 -0.91 | 0.10 -0.15 0.12 | 0.19 0.00", "Al2 | -0.98 -1.45 0.91 | 0.09 0.15 -0.12 | 0.19 0.00", "Al3 | 1.53 0.01 -1.39 | -0.06 -0.01 0.06 | 0.11 0.00", "Al4 | 1.53 -0.01 1.39 | -0.06 0.01 -0.06 | 0.11 0.00", "O1 | -1.64 0.12 -2.14 | -0.01 -0.02 -0.02 | 0.03 0.00", "O2 | -1.65 2.66 -2.19 | 0.00 -0.03 0.02 | 0.00 0.00", "O3 | -1.65 -2.66 2.18 | 0.00 0.03 -0.02 | 0.00 0.00", "O4 | 3.14 0.11 -2.18 | -0.03 0.00 0.01 | 0.00 0.00", "O5 | 3.14 -0.11 2.18 | -0.03 0.00 -0.01 | 0.00 0.00", "Al5 | -0.92 -1.37 3.52 | 0.00 0.00 -0.05 | 0.00 0.00"]}, "curves_in_HSE06": {"columns": "x | Q in u½Å | the cell's energy in eV above its own minimum, of v_O(+1) | of v_O(0). Brackets mark a point that the curve leaves out, as one charge's electrons are changing their state there or before it, and a dash one that wasn't obtained.", "points": ["-1.34 | -2.57 | 2.617 | (6.415)", "-1.00 | -1.91 | 1.412 | 4.753", "-0.66 | -1.27 | 0.608 | 3.332", "-0.33 | -0.63 | 0.144 | 2.140", "0.00 | 0.00 | 0.000 | 1.228", "0.25 | 0.48 | 0.083 | 0.697", "0.50 | 0.96 | 0.328 | 0.313", "0.75 | 1.44 | 0.733 | 0.079", "1.00 | 1.91 | 1.296 | 0.000", "1.33 | 2.55 | 2.292 | 0.146", "1.68 | 3.21 | 3.593 | 0.609", "2.02 | 3.86 | 5.143 | 1.411", "2.36 | 4.52 | (6.707) | 2.615"]}, "host_crystal": {"primitive_cell_Å": ["-4.7596 0.0000 0.0000", "2.3798 -4.1219 0.0000", "-2.3798 1.3740 4.3321"], "supercell_matrix": [[-2, -3, -1], [0, 2, -1], [3, 0, -1]], "nearest_image_Å": 12.7, "means_over_directions_in_r²SCAN": {"optical_permittivity": 3.1, "static_permittivity": 10.1, "mean_longitudinal_optical_phonon_meV": 108}, "masses_of_one_band_and_valley_in_HSE06": {"electron": {"density_of_states": 0.38, "harmonic_mean": 0.38}, "hole": {"density_of_states": 2.1, "harmonic_mean": 0.9}}}, "run_times": ["HSE06 relaxation and search for lower electronic states in our DFT code, 3 runs (189 atoms): 18 to 20 s each on one H200.", "HSE06 in our DFT code: both charges' relaxations, the points of both curves, and the searches for lower electronic states (189 atoms): 139 s on one H200.", "HSE06 relaxation of the perfect supercell, and band edges in the primitive cell, in our DFT code (190 atoms): 22 s on one H200.", "HSE06 electron–phonon couplings with the band edges in our DFT code (189 atoms): 96 s on one H200.", "DD-r²SCAN in our DFT code: both charges' relaxations, the points of both curves, and the searches for lower electronic states (189 atoms): 182 s on one H200.", "DD-r²SCAN relaxation of the perfect supercell, and band edges in the primitive cell, in our DFT code (190 atoms): 14 s on one H200.", "HISS in our DFT code: both charges' relaxations, the points of both curves, and the searches for lower electronic states (189 atoms): 178 s on one H200.", "HISS relaxation of the perfect supercell, and band edges in the primitive cell, in our DFT code (190 atoms): 28 s on one H200.", "r²SCAN in our DFT code: both charges' relaxations, the points of both curves, and the searches for lower electronic states (189 atoms): 844 s on 32 vCPUs (Intel Xeon).", "r²SCAN relaxation of the perfect supercell, and band edges in the primitive cell, in our DFT code (190 atoms): 12 s on 32 vCPUs (AMD EPYC)."]}